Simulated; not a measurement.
{"formula": "Ca2CuSb2", "space_group": "Cmc2_1", "property": "Bader charges", "method": {"name": "r²SCAN+rVV10, with Bader's analysis of the density", "program": "our DFT code", "known_error": "In our tests on over 100 crystals, our DFT code's and VASP's mean charges of an element differed by 0.01 e in the median, and by about 0.3 e at most, in perchlorates, where our DFT code's match a calculation with all the electrons."}, "notes": ["Sites are numbered by element in the order of the structure's list, and are given only where an element's atoms differ by 0.05 e or more.", "A Bader charge is not an oxidation state: in a salt it's usually smaller, and in an alloy it also counts how the atoms share the space.", "Our own script averages the atoms' charges, and gives any maximum of the density on a bond between two like atoms of a non-metal or metalloid to those atoms.", "Electrons between the atoms, as in an electride, count as an atom's unless the density has a maximum there.", "The values leave out spin–orbit coupling."], "structure": {"cell": {"a": 4.518, "b": 16.514, "c": 7.139}, "sites": [["Ca", "4a", 0, 0.016, 0], ["Ca", "4a", 0, 0.2088, 0.2839], ["Cu", "4a", 0, 0.4129, 0.1554], ["Sb", "4a", 0, 0.1618, 0.7316], ["Sb", "4a", 0, 0.4308, 0.7793]], "relaxed_in": "r²SCAN+rVV10", "starting_structure": "a calculated one from the Open Quantum Materials Database"}, "values": {"mean_charges_e": {"Ca": 1.39, "Cu": -0.16, "Sb": -1.31}, "charges_of_unlike_sites_e": {"Ca1": 1.35, "Ca2": 1.42}, "mean_basin_volumes_Å3": {"Ca": 14.9, "Cu": 17.8, "Sb": 42.7}}, "ground_state": {"method": "r²SCAN+rVV10", "program": "our DFT code", "energy_above_hull_meV_per_atom": 96, "magnetic_order": "none"}, "run_times": {"this_property": ["Our DFT code, r²SCAN+rVV10 single point with Bader charges (10 atoms, 360 k-points): 14 s on 16 vCPUs (AMD EPYC)."]}}